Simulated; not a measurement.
{"formula": "HgGa2Br6", "space_group": "C2/c", "property": "electric field gradients and quadrupole couplings", "method": {"name": "r²SCAN+rVV10", "program": "dft", "known_error": "These runs use's own PAW data, which differ from the ground state's."}, "notes": ["The gradients are for atoms at rest. Vzz is the tensor's principal value of largest size. A coupling is the size of eQVzz/h, for the isotope's tabulated quadrupole moment Q (Stone, IAEA, INDC(NDS)-0833, 2021). A site's number counts its element's sites in the structure's order.", "Spin–orbit coupling is left out, which can move the gradients at and beside Hg. In our tests it moved some heavy elements' by next to nothing, and Bi's in Bi₂Se₃ by over half.", "We haven't compared a gradient at Hg with measurement, so the known error doesn't cover it."], "caution": "The crystal's structure or ground state is in some doubt; see the notes after the results.", "values": {"sites": {"Hg": {"Vzz_1e21_V_per_m2": -13.3, "asymmetry": 0.07, "Vzz_axis": "along c (towards a neighbouring Hg)", "isotope": "201Hg", "quadrupole_coupling_size_MHz": 124, "highest_NQR_line_MHz": 62.3}, "Ga": {"Vzz_1e21_V_per_m2": -10.2, "asymmetry": 0.6, "isotope": "69Ga", "quadrupole_coupling_size_MHz": 42.2, "highest_NQR_line_MHz": 22.3}, "Br1": {"Vzz_1e21_V_per_m2": 48.0, "asymmetry": 0.05, "isotope": "79Br", "quadrupole_coupling_size_MHz": 358, "highest_NQR_line_MHz": 179}, "Br2": {"Vzz_1e21_V_per_m2": -32.6, "asymmetry": 0.7, "isotope": "79Br", "quadrupole_coupling_size_MHz": 243, "highest_NQR_line_MHz": 131}, "Br3": {"Vzz_1e21_V_per_m2": 48.0, "asymmetry": 0.05, "isotope": "79Br", "quadrupole_coupling_size_MHz": 358, "highest_NQR_line_MHz": 179}}}, "structure": {"cell": {"a": 16.824, "b": 11.559, "c": 6.394, "beta": 107.77}, "sites": [["Hg", "4e", 0, 0.0075, 0.25], ["Ga", "8f", 0.1659, 0.3966, 0.7532], ["Br", "8f", 0.0917, 0.2465, 0.5581], ["Br", "8f", 0.1116, 0.4201, 0.0677], ["Br", "8f", 0.1929, 0.1009, 0.1368]], "relaxed_in": "r²SCAN+rVV10", "starting_structure": "a calculated one from the Alexandria database"}, "ground_state": {"method": "r²SCAN+rVV10", "program": "dft", "energy_above_hull_meV_per_atom": 51, "magnetic_order": "none"}, "notes_on_the_results": {"notes": ["The remaining notes are on the crystal's structure and ground state.", "At its size, the gap in r²SCAN+rVV10 is typically 20 to 40% too narrow, by our tests, and can be under half the real one."]}, "run_times": {"this_property": ["r²SCAN+rVV10 single point with electric field gradients (18 atoms, 72 k-points): 3.1 min on 4 vCPUs (Intel Xeon)."]}}